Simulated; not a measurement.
{"material": "amorphous Sc₀.₅Si₀.₅O₁.₀₇N₀.₄₆ on 4H-SiC", "family": "amorphous insulators on GaN and silicon carbide", "design": {"channel": "4H-SiC", "host": "Sc", "guest": "Si", "share": 0.5, "nitrogen": 0.3}, "what": "one cell of amorphous Sc₀.₅Si₀.₅O₁.₀₇N₀.₄₆", "formula": "Sc23N21O49Si23", "method": "Quenched from the melt with the learned potential PET-MAD, which also gave the vibrations, and relaxed with its cell in r²SCAN (our DFT code). The gap with vibrations is from one snapshot, so its difference from the gap at rest is noisy. A gap is at Γ. It passes over one filled level for every 20 anions, and up to as many empty ones that are spread over fewer than ten atoms. The optical permittivity is from r²SCAN in VASP.", "check_against_measurements": {"summary": "Barriers for holes were compared with 18 photoemission values from three groups, mostly of simple oxides on GaN. A change of insulator within one group's values was 0.63 eV off, against 1.03 eV for predicting no change, but among the metal oxides alone it was hardly better than predicting no change. Barriers for electrons failed the same check (1.6 eV off, no better than no change), and oxynitrides, the interface's own dipole and the other properties are unchecked.", "properties": {"barrier for holes": {"bar": "missed, with an error in a change of 0.63 eV, where 0.5 was allowed and predicting no change gives 1.03", "least_change_taken_as_resolved": "0.65 eV"}}, "failed": {"barrier for electrons": "an error in a change of 1.63 eV, against a bar of 0.50 and 1.60 for predicting no change"}}, "known_limit": "Against 12 measured cases on GaN and SiC, ten of this method's conduction edges were within about 0.8 eV, as often high as low. MgO's was about 3 eV too low, and that of an oxide of Al and Ti 1.5 eV too high. So a change in the barrier for electrons between insulators was no better than predicting none.", "caveats": ["By our own rule, a cell is partly crystallised if its cations' strongest Bragg peak is over half a perfect crystal's. Glassy ones have 0.15 to 0.4 of it, and some lie between.", "The hybrid's gaps of these glasses can miss those of real films by about 2 eV either way. Silica's is 9.9 eV against a measured 8.9 (Afanas'ev and Stesmans, 2000), and MgO's barriers on GaN are 2.3 eV for holes and 0.1 for electrons, against a measured 1.2 and 2.8 (Supardan and colleagues, 2019)."], "quench_ps": 13.8, "partly_crystallised": false, "density_g_cm3": 3.079, "optical_permittivity_zz": 3.652, "gap_ev": {"r2scan": 3.686, "hse06": 4.788, "dielectric_dependent_pbe0": 5.772, "dielectric_dependent_pbe0_with_vibrations": 5.64}, "cations": {"Sc": {"anions_around": 5.696, "median_bond_angstrom": 2.147}, "Si": {"anions_around": 4.0, "median_bond_angstrom": 1.678}}, "largest_force_left_ev_angstrom": 0.051, "structure_from_learned_potential": {"lattice_angstrom": [[11.446, 0.0, 0.0], [0.0, 11.446, 0.0], [0.0, 0.0, 11.446]], "sites_fractional": [["N", 0.2982, 0.806, 0.9915], ["O", 0.1933, 0.9189, 0.6273], ["N", 0.282, 0.0591, 0.4609], ["O", 0.1047, 0.7906, 0.2084], ["N", 0.6624, 0.0035, 0.3772], ["O", 0.3908, 0.3297, 0.1989], ["O", 0.0646, 0.6478, 0.9798], ["Si", 0.6011, 0.1354, 0.3548], ["O", 0.8662, 0.6143, 0.3115], ["O", 0.094, 0.8282, 0.8453], ["O", 0.6407, 0.5838, 0.7956], ["N", 0.7128, 0.8868, 0.9609], ["O", 0.6013, 0.3957, 0.6483], ["N", 0.4328, 0.0672, 0.6396], ["Sc", 0.0734, 0.3945, 0.9256], ["O", 0.1633, 0.2718, 0.1679], ["Si", 0.3607, 0.75, 0.8677], ["Sc", 0.3187, 0.6371, 0.6431], ["O", 0.3743, 0.5017, 0.3845], ["Si", 0.9232, 0.6122, 0.9601], ["O", 0.9702, 0.8623, 0.6141], ["Si", 0.2508, 0.3514, 0.5731], ["Si", 0.5462, 0.2188, 0.9592], ["Sc", 0.2186, 0.9388, 0.8067], ["Si", 0.3544, 0.0245, 0.3386], ["Si", 0.7282, 0.8828, 0.3324], ["Sc", 0.1132, 0.8215, 0.0268], ["O", 0.0582, 0.2336, 0.8609], ["O", 0.1009, 0.8316, 0.4385], ["Sc", 0.7229, 0.6598, 0.1944], ["Sc", 0.4392, 0.3417, 0.7163], ["Sc", 0.7642, 0.7176, 0.7323], ["O", 0.8404, 0.0666, 0.5637], ["O", 0.9448, 0.9214, 0.033], ["Si", 0.6205, 0.5435, 0.6578], ["Si", 0.0969, 0.1894, 0.7282], ["Sc", 0.8064, 0.5052, 0.4466], ["O", 0.1494, 0.3828, 0.4817], ["N", 0.2272, 0.2267, 0.6603], ["O", 0.9707, 0.5256, 0.5272], ["Si", 0.8285, 0.8455, 0.0577], ["N", 0.8989, 0.6381, 0.8102], ["Sc", 0.4128, 0.7212, 0.1096], ["N", 0.7525, 0.5845, 0.6019], ["N", 0.6143, 0.2428, 0.2434], ["Sc", 0.5053, 0.736, 0.4564], ["O", 0.8434, 0.0514, 0.8502], ["O", 0.4143, 0.5621, 0.0294], ["N", 0.8498, 0.6979, 0.0603], ["Si", 0.4741, 0.0755, 0.7811], ["Sc", 0.4699, 0.3591, 0.3785], ["Sc", 0.24, 0.8195, 0.3278], ["Sc", 0.912, 0.4858, 0.6906], ["N", 0.1421, 0.6034, 0.3756], ["N", 0.2904, 0.6187, 0.8357], ["O", 0.089, 0.0524, 0.7596], ["O", 0.5067, 0.6084, 0.6006], ["Si", 0.5849, 0.8136, 0.997], ["N", 0.2492, 0.4015, 0.9851], ["O", 0.2962, 0.4593, 0.6514], ["Sc", 0.0058, 0.0528, 0.9158], ["Si", 0.4752, 0.2087, 0.1853], ["O", 0.4955, 0.8889, 0.0794], ["O", 0.0627, 0.4724, 0.7719], ["O", 0.3365, 0.6851, 0.2618], ["O", 0.4482, 0.453, 0.848], ["Si", 0.1034, 0.8241, 0.5805], ["Sc", 0.6224, 0.0097, 0.5764], ["O", 0.6371, 0.4253, 0.4319], ["O", 0.278, 0.9793, 0.225], ["O", 0.5997, 0.3484, 0.9992], ["O", 0.9629, 0.1808, 0.414], ["O", 0.3325, 0.7389, 0.5], ["Si", 0.335, 0.5044, 0.9229], ["O", 0.3824, 0.0089, 0.8655], ["Sc", 0.9096, 0.4774, 0.1738], ["O", 0.534, 0.8615, 0.5621], ["Si", 0.3313, 0.1508, 0.5635], ["N", 0.4498, 0.1565, 0.0533], ["O", 0.6519, 0.759, 0.3435], ["Si", 0.7135, 0.0253, 0.8906], ["O", 0.3427, 0.809, 0.738], ["O", 0.506, 0.7643, 0.8833], ["O", 0.4075, 0.8939, 0.3738], ["Si", 0.8592, 0.9233, 0.5534], ["N", 0.8148, 0.3268, 0.5507], ["Si", 0.271, 0.5646, 0.3106], ["O", 0.8515, 0.8706, 0.4158], ["N", 0.4972, 0.2144, 0.8215], ["Sc", 0.024, 0.2538, 0.2741], ["N", 0.4536, 0.1269, 0.3073], ["Si", 0.2612, 0.3664, 0.1305], ["O", 0.1363, 0.6953, 0.6319], ["O", 0.8927, 0.2925, 0.17], ["O", 0.9939, 0.4202, 0.3288], ["O", 0.7802, 0.8634, 0.1971], ["O", 0.7504, 0.8754, 0.6292], ["Sc", 0.0964, 0.659, 0.8036], ["Sc", 0.578, 0.531, 0.9607], ["Si", 0.0694, 0.4892, 0.4306], ["Sc", 0.001, 0.734, 0.3286], ["O", 0.9928, 0.2291, 0.6416], ["Sc", 0.343, 0.9935, 0.0442], ["N", 0.6095, 0.195, 0.4927], ["N", 0.5981, 0.6855, 0.0725], ["Si", 0.9001, 0.2008, 0.5371], ["O", 0.7328, 0.4805, 0.1717], ["O", 0.6703, 0.1379, 0.9715], ["O", 0.1671, 0.0006, 0.9829], ["Si", 0.6688, 0.3222, 0.5312], ["Sc", 0.7262, 0.3106, 0.1238], ["O", 0.2326, 0.4877, 0.1991], ["N", 0.9229, 0.4675, 0.9975], ["Sc", 0.359, 0.9103, 0.5628], ["N", 0.3779, 0.2899, 0.5206], ["O", 0.6113, 0.0156, 0.7836]]}, "structure_after_r2scan": {"lattice_angstrom": [[11.612, 0.198, -0.083], [0.198, 11.26, 0.056], [-0.083, 0.056, 11.382]], "sites_fractional": [["N", 0.2973, 0.8109, 0.9923], ["O", 0.1907, 0.9209, 0.623], ["N", 0.2845, 0.056, 0.4583], ["O", 0.101, 0.8022, 0.2095], ["N", 0.6617, 0.9972, 0.3858], ["O", 0.3917, 0.3311, 0.2034], ["O", 0.0657, 0.6536, 0.9815], ["Si", 0.6013, 0.1327, 0.3583], ["O", 0.8699, 0.6098, 0.3084], ["O", 0.0903, 0.8359, 0.8444], ["O", 0.6487, 0.5838, 0.7997], ["N", 0.7089, 0.8849, 0.9645], ["O", 0.6175, 0.3923, 0.6514], ["N", 0.4305, 0.0638, 0.6402], ["Sc", 0.0854, 0.3885, 0.9288], ["O", 0.1676, 0.2742, 0.16], ["Si", 0.3599, 0.7528, 0.8697], ["Sc", 0.3199, 0.6348, 0.6461], ["O", 0.3676, 0.5031, 0.387], ["Si", 0.9295, 0.6115, 0.9609], ["O", 0.9697, 0.8579, 0.6161], ["Si", 0.2484, 0.3512, 0.5828], ["Si", 0.5426, 0.2207, 0.9603], ["Sc", 0.2125, 0.9445, 0.8031], ["Si", 0.3598, 0.0222, 0.3381], ["Si", 0.7277, 0.8751, 0.337], ["Sc", 0.1142, 0.825, 0.0285], ["O", 0.0579, 0.2298, 0.8611], ["O", 0.0959, 0.8351, 0.4365], ["Sc", 0.7253, 0.6556, 0.1946], ["Sc", 0.4529, 0.3505, 0.7099], ["Sc", 0.7667, 0.7184, 0.7336], ["O", 0.8548, 0.0717, 0.5574], ["O", 0.938, 0.9195, 0.0327], ["Si", 0.627, 0.5434, 0.6617], ["Si", 0.0897, 0.1917, 0.725], ["Sc", 0.8021, 0.5101, 0.4462], ["O", 0.151, 0.3892, 0.4888], ["N", 0.218, 0.2201, 0.6579], ["O", 0.9677, 0.5263, 0.5206], ["Si", 0.8266, 0.8422, 0.0596], ["N", 0.9046, 0.638, 0.8091], ["Sc", 0.4129, 0.7247, 0.1126], ["N", 0.7529, 0.588, 0.6031], ["N", 0.6151, 0.2366, 0.2432], ["Sc", 0.5026, 0.7307, 0.4551], ["O", 0.8324, 0.0496, 0.8451], ["O", 0.4169, 0.5645, 0.0318], ["N", 0.85, 0.6926, 0.0605], ["Si", 0.4673, 0.0766, 0.7827], ["Sc", 0.4644, 0.3566, 0.3844], ["Sc", 0.2334, 0.8287, 0.3271], ["Sc", 0.9232, 0.4848, 0.6898], ["N", 0.1362, 0.6054, 0.3706], ["N", 0.2904, 0.6228, 0.8382], ["O", 0.0735, 0.0518, 0.7475], ["O", 0.5062, 0.5995, 0.6059], ["Si", 0.5819, 0.8155, 0.9997], ["N", 0.2613, 0.3995, 0.982], ["O", 0.2969, 0.456, 0.6629], ["Sc", 0.9965, 0.0451, 0.9056], ["Si", 0.4773, 0.2078, 0.1866], ["O", 0.4921, 0.8944, 0.0786], ["O", 0.0711, 0.4716, 0.7733], ["O", 0.3272, 0.6891, 0.26], ["O", 0.4556, 0.46, 0.8461], ["Si", 0.1022, 0.8257, 0.579], ["Sc", 0.6135, 0.0021, 0.5806], ["O", 0.6272, 0.4328, 0.4308], ["O", 0.2812, 0.9837, 0.2231], ["O", 0.5977, 0.3485, 0.0021], ["O", 0.9876, 0.1807, 0.4179], ["O", 0.332, 0.7371, 0.5011], ["Si", 0.3417, 0.5056, 0.9232], ["O", 0.3717, 0.017, 0.8644], ["Sc", 0.9105, 0.47, 0.1723], ["O", 0.5335, 0.8512, 0.5671], ["Si", 0.3269, 0.1486, 0.5639], ["N", 0.4483, 0.1593, 0.0536], ["O", 0.655, 0.7507, 0.3478], ["Si", 0.7076, 0.0229, 0.8913], ["O", 0.3407, 0.8128, 0.7387], ["O", 0.5027, 0.7642, 0.8872], ["O", 0.4115, 0.887, 0.3718], ["Si", 0.861, 0.9265, 0.5535], ["N", 0.8145, 0.3272, 0.5233], ["Si", 0.2651, 0.5675, 0.3086], ["O", 0.8516, 0.8635, 0.4187], ["N", 0.4939, 0.2167, 0.821], ["Sc", 0.0329, 0.2443, 0.2674], ["N", 0.4563, 0.1247, 0.3096], ["Si", 0.2658, 0.368, 0.129], ["O", 0.14, 0.6946, 0.6324], ["O", 0.8934, 0.2826, 0.1709], ["O", 0.0069, 0.4135, 0.3204], ["O", 0.78, 0.8587, 0.2009], ["O", 0.7529, 0.8841, 0.6303], ["Sc", 0.0986, 0.6614, 0.8047], ["Sc", 0.58, 0.5335, 0.9635], ["Si", 0.0677, 0.4892, 0.4259], ["Sc", 0.9981, 0.7368, 0.3254], ["O", 0.984, 0.2503, 0.6452], ["Sc", 0.3373, 0.0012, 0.0423], ["N", 0.6044, 0.198, 0.4941], ["N", 0.597, 0.6859, 0.077], ["Si", 0.9085, 0.2058, 0.5296], ["O", 0.7349, 0.4756, 0.1653], ["O", 0.6664, 0.1364, 0.9739], ["O", 0.1585, 0.0056, 0.9808], ["Si", 0.6704, 0.3236, 0.5234], ["Sc", 0.7266, 0.3019, 0.1255], ["O", 0.2328, 0.4916, 0.1944], ["N", 0.9383, 0.4649, 0.9983], ["Sc", 0.3581, 0.9053, 0.5664], ["N", 0.3734, 0.2892, 0.5277], ["O", 0.6025, 0.0101, 0.7885]]}, "run_times": ["r²SCAN and HSE06 on the channel's crystal in our DFT code (8 atoms): 8 s on 16 vCPUs (Intel Xeon).", "melt, quench and vibrations of the glass with PET-MAD, 6 runs (116 atoms): 2,148 to 4,333 s each on 4 vCPUs (AMD EPYC).", "r²SCAN relaxation of the glass in our DFT code, 6 runs (116 atoms): 137 to 401 s each on 16 vCPUs (AMD EPYC, Intel Xeon).", "levels of the glass in our DFT code, once with HSE06 and twice with dielectric-dependent PBE0, 6 runs (116 atoms): 233 to 393 s each on 16 vCPUs (AMD EPYC, Intel Xeon).", "melt and quench of the insulator on the channel with PET-MAD, 10 runs (289 atoms): 1,191 to 6,418 s each on 16 vCPUs (AMD EPYC, Intel Xeon).", "r²SCAN relaxation of the stack in our DFT code, 10 runs (385 atoms): 207 to 431 s each on 16 vCPUs (Intel Xeon)."]}